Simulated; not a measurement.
{"formula": "CaVSi4O11", "space_group": "Pna2_1", "property": "altermagnetism and spin splitting", "method": {"name": "r²SCAN+U (U = 1 eV on V)", "program": "dft", "known_error": "Its classing of a given order agreed with a second analysis for all 137 antiferromagnets in our tests, and r²SCAN overstated the largest splitting by 40% in the one metal that we set against photoemission (Yang et al., arXiv:2405.12575)."}, "notes": ["These values belong to the calculated collinear order, which may well not be the real one, and another order would have others.", "The splittings leave out spin–orbit coupling, and are between each band and the same band of the other spin at its k-point. Bands are paired in order of energy, which understates a splitting where they cross.", "A mean splitting is over a k-mesh with points where symmetry allows no splitting, which in our tests made it typically 5% too low, and can hide most of a small one.", "The remaining notes are on the crystal's structure and ground state.", "r²SCAN+U can choose the wrong magnetic order, or give one to a crystal that really has none.", "A U can give moments to a compound with one d electron that really has none, as it does the metal SrVO₃, and VO₂, whose ions really pair."], "caution": "Some of these results are doubtful; see the notes after them.", "structure": {"cell": {"a": 9.527, "b": 12.162, "c": 8.983}, "sites": [["Ca", "4a", 0.2186, 0.0866, 0.0008], ["V", "4a", 0.0284, 0.0131, 0.302], ["Si", "4a", 0.0173, 0.7392, 0.6729], ["Si", "4a", 0.0247, 0.7417, 0.336], ["Si", "4a", 0.2322, 0.3366, 0.6748], ["Si", "4a", 0.2413, 0.3353, 0.3348], ["O", "4a", 0.041, 0.1381, 0.8423], ["O", "4a", 0.0583, 0.6924, 0.5049], ["O", "4a", 0.048, 0.1401, 0.1641], ["O", "4a", 0.0811, 0.3445, 0.7587], ["O", "4a", 0.093, 0.0492, 0.4567], ["O", "4a", 0.094, 0.3461, 0.2437], ["O", "4a", 0.1665, 0.736, 0.7597], ["O", "4a", 0.1757, 0.9499, 0.8307], ["O", "4a", 0.1783, 0.7392, 0.2581], ["O", "4a", 0.1876, 0.9527, 0.1805], ["O", "4a", 0.2025, 0.3019, 0.5042]], "relaxed_in": "r²SCAN+U (U = 1 eV on V)", "starting_structure": "a calculated one from the Materials Project"}, "values": {"is_altermagnet": true, "largest_spin_moment_within_a_sphere_μB": 0.71, "wave_type": "d", "mean_splitting_in_the_top_1_eV_of_filled_states_eV": 0.001, "mean_splitting_in_the_bottom_1_eV_of_empty_states_eV": 0.002, "largest_splitting_in_those_filled_states_eV": 0.002, "is_clearly_below_other_sorts_of_order": false, "best_other_order_less_best_altermagnet_meV_per_magnetic_atom": 0.0}, "ground_state": {"method": "r²SCAN+U", "program": "dft", "energy_above_hull_meV_per_atom": 59, "magnetic_order": "antiferromagnetic", "kind_of_order_is_decided_in_this_method": false}, "notes_on_the_results": {"notes": ["In the calculated order, spins are opposed in all of the V–V pairs at 4.54 Å. The real crystal's pattern can be another.", "It is an altermagnet, of d-wave type. No translation or inversion takes one spin's atoms to the other's, but a twofold screw rotation does. So the two spins' bands are split, with a sign that changes across two surfaces through Γ. Of the orders that were searched, the best that isn't an altermagnet lies within 0.5 meV per V of it, which is too close to rank. That compares the best order of each sort on the structure and k-points of the search's rougher runs, and so leaves out what each gains by relaxing. The two oppose about the same shares of the near pairs of spins, so a list of orders by those shares may show them as one. An order that alternates from cell to cell is no altermagnet. For each of the 7 distinct ways to double the cell, the one that is most like this order was also run, with no atom moved from this order's own relaxed structure. The lowest of those, which alternates across the (010) planes, lies within 0.5 meV per V of it, which is too close to rank. The energy that is given for the best other order counts the lowest of the doubled cells too.", "The remaining notes are on the crystal's structure and ground state.", "The magnetic order is undecided, since the lowest states are too close to rank with confidence.", "The gap depends on the order: in r²SCAN+U and on the same k-points, another state, with a net moment of 1.0 μB per formula unit, has a gap that is 0.07 eV narrower."]}, "run_times": {"this_property": ["r²SCAN+U single point, 8 runs (spin-polarised): from 96 s (68 atoms, 32 k-points) to 4.2 min (136 atoms, 16 k-points) on 16 vCPUs (AMD EPYC), summing to 23 min."]}}